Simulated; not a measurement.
{"step": "Rh(CH2CHCH2)2* → Rh(CH2CHCH2)* + CH2CHCH2*", "face": "Rh(211)", "about": "Part of a network of reactions for the thermal atomic layer deposition of Rh on itself. The slab was cut from the crystal at rev-vdW-DF2's lattice (a = 3.811 Å), and is 8.4 Å thick, with its lowest 50% of atoms held. It has (111) terraces three atoms wide, between (100) steps. In rev-vdW-DF2's tests of this slab with Cl, CO and an adatom, a finer k-mesh than the energies' moved an energy of adsorption by up to 0.02 eV (1.3%), a wider cell (where the site was the same) by 0.006 eV (0.4%), and more held layers by 0.03 eV (1.7%), where the percentages are of those energies' mean size. The clean slab has no moment in rev-vdW-DF2, but r²SCAN+rVV10 has a magnetic state that is 2 meV an atom lower, which isn't used.", "method": "Plane-wave PAW DFT in our DFT code. rev-vdW-DF2 made the structures and vibrations, from starts that learned potentials proposed, and r²SCAN+rVV10, optB88-vdW and RPBE are single points on those structures. optB88-vdW is close kin to rev-vdW-DF2, so their agreement shows little, and RPBE has no dispersion, so it binds large fragments too weakly. A star marks what is adsorbed. Each fragment is alone in its cell on a clean face, where a film that grows is crowded and rough. Energies are electronic, with no zero-point energy unless they say so. The slab is Rh72, with its lowest 36 atoms held, in a cell of 1.07 nm² by 25 Å, with a dipole correction. Its k-mesh is 2×2 shifted for structures and 3×3 for energies, which are extrapolated from a Gaussian smearing of 0.2 eV. Each energy had a search for lower electronic states. rev-vdW-DF2's also tested for a magnet, and the other methods have spin only where it found one. Wavenumbers are with the slab held still, so by the reduced mass the stretch of a bond to one of its atoms is too low, by up to about half where that atom is much the lighter. Reactants and products are each at their lowest found, and apart, from runs that aren't among those timed here. Atoms count as bonded within 1.22 times the sum of their covalent radii plus 0.1 Å, and hollows of different stacking aren't told apart.", "search": "The learned potential PET-MAD began 32 scans, and refined the lowest, which it also tried at 24 other places. Another learned potential climbed from 32 copies of the lowest tops. DFT tried 2 of the lowest paths, and a lower one may exist. Moves between sites and conformers are taken to be faster than the step. One calculator jumped between all these structures, which is the likely cause of any warning on its trajectory's energy.", "known_errors": ["Against 15 barriers of small molecules on Ru, Rh, Ir and NiAl, derived from measurements (three are those of functionals that match molecular beams, one of them RPBE), the mean absolute error was 0.41 eV (46% of the mean size) in rev-vdW-DF2, 0.50 (55%) in r²SCAN+rVV10, 0.35 (39%) in optB88-vdW and 0.16 (18%) in RPBE. On average rev-vdW-DF2 put the 7 from the gas 0.56 eV (77%) too low, the 5 splittings on the surface 0.29 eV (31%) too low and the 3 recombinations 0.28 eV (22%) too high. In rev-vdW-DF2, 29 differences between them of over 0.2 eV (0.87 on average) were 58% off, and 86% had the right sign. So rev-vdW-DF2 missed our pass mark (0.2 eV and 25%, with differences under 50% off and 85% right in sign). RPBE met it. Trends between faces are barely tested. No measured case had a halogen, a precursor or a large ligand, or was on Mo or a silicide.", "In all 26 whole reactions that were checked against tabulated enthalpies (of metal halides, carbonyls and RuO₄), all four methods put the way from the gaseous precursor to the film too far uphill, by a mean 1.6 to 1.9 eV a molecule (47% to 57% of the mean size). Their spread doesn't show this error, and how it's shared among the steps is unknown.", "A random 162 steps were searched again on PET-MAD alone, about three times as hard and from another seed. In rev-vdW-DF2 its top was over 0.1 eV lower (about 14% of a typical barrier) in 24, and that much higher in 11. Only 10 of the lower ones were converged saddles that lead to the products, and those were at most 0.5 eV lower.", "As a test of the program alone, VASP made r²SCAN+rVV10 single points on the same structures for 1099 steps of smaller fragments without spin. Its barriers differed from our DFT code's by a mean 0.004 eV (0.6% of their mean size), and by at most 0.03."], "outcome": "The top is a saddle that was converged on DFT's forces, with a negative curvature along its mode. DFT relaxations from its two sides gave the structures before and after it. Those could stop at 0.05 eV/Å, so either may be a shelf and no true minimum.", "top_above_the_reactants_eV": {"rev-vdW-DF2": 0.04, "r²SCAN+rVV10": 0.06, "optB88-vdW": 0.03, "RPBE": 0.02, "range": "0.04 eV, of values near zero (0.03 eV without RPBE)"}, "reaction_energy_eV": {"rev-vdW-DF2": -0.56, "r²SCAN+rVV10": -0.57, "optB88-vdW": -0.57, "RPBE": -0.74, "range": "0.18 eV, 30% of their mean size (0.01 eV without RPBE)", "signs": "agree"}, "rates": {"about": "By transition-state theory, at kT/h over the highest in free energy of the top and the two sides, with no tunnelling, diffusion or count of equivalent paths. Where two fragments meet, a constant is per site, and is to be multiplied by both coverages. The adsorbate's atoms vibrate harmonically on a rigid slab, with imaginary modes and those under 50 cm⁻¹ raised to that, which understates the entropy of what is loosely bound.", "°C": [200, 300, 400], "forward": {"rev-vdW-DF2_zero_point_change_to_the_top_eV": -0.03, "rev-vdW-DF2_prefactor_over_the_top_at_300_°C_per_s": "1.0e+13", "log10_rate_constant_per_s": {"rev-vdW-DF2": [12.9, 12.9, 13.0], "r²SCAN+rVV10": [12.6, 12.7, 12.8], "optB88-vdW": [13.0, 13.0, 13.0], "RPBE": [13.0, 13.1, 13.1], "range": [0.4, 0.4, 0.3], "range_without_RPBE": [0.4, 0.3, 0.2]}}, "backward": {"rev-vdW-DF2_zero_point_change_to_the_top_eV": -0.06, "rev-vdW-DF2_prefactor_over_the_top_at_300_°C_per_s": "1.1e+12", "log10_rate_constant_per_s": {"rev-vdW-DF2": [6.3, 7.3, 8.1], "r²SCAN+rVV10": [5.9, 7.0, 7.8], "optB88-vdW": [6.2, 7.3, 8.0], "RPBE": [4.5, 5.9, 6.8], "range": [1.8, 1.4, 1.3], "range_without_RPBE": [0.4, 0.3, 0.3]}}}, "in_rev-vdW-DF2": {"apart": {"Rh(CH2CHCH2)2*": "Rh to 5 Rh; C to 2 Rh (×2); H to 1 Rh (×2); C to 1 Rh", "Rh(CH2CHCH2)*": "Rh to 5 Rh; C to 1 Rh (×2); C to 2 Rh", "CH2CHCH2*": "C to 1 Rh (×2); C to 2 Rh"}, "along_the_path": {"before": {"eV_against_the_top_on_the_structures_mesh": -0.07, "parting_Rh1–C15_Å": 2.1, "bonded": "Rh to 5 Rh; C to 2 Rh; H to 1 Rh; C to 1 Rh (×2)"}, "top": {"eV_against_the_top_on_the_structures_mesh": 0.0, "parting_Rh1–C15_Å": 2.19, "bonded": "Rh to 5 Rh; C to 2 Rh; H to 1 Rh; C to 1 Rh (×3)"}, "after": {"eV_against_the_top_on_the_structures_mesh": -0.33, "parting_Rh1–C15_Å": 3.2, "bonded": "Rh to 5 Rh; C to 1 Rh (×4)"}}, "at_the_top": {"bonds_to_the_slab_Å": {"Rh1–Rh(s)": [2.57, 2.63, 2.7, 2.71, 2.77], "C7–Rh(s)": [2.11, 2.43], "H8–Rh(s)": [1.94], "C10–Rh(s)": [2.07], "C13–Rh(s)": [2.23], "C15–Rh(s)": [2.52]}, "own_bonds_Å": {"Rh1–C2": 2.15, "Rh1–C5": 2.26, "C2–C5": 1.42, "C5–C7": 1.47, "C7–H8": 1.15, "C10–C13": 1.46, "Rh1–C15": 2.19, "C13–C15": 1.44}, "bader_charge_e": -0.2, "bader_charges_e": {"Rh1": 0.19, "C2": -0.12, "C5": -0.07, "C7": -0.17, "C10": -0.12, "C13": -0.08, "C15": -0.15}, "work_function_eV": {"clean": 5.15, "with_it": 4.25}, "d_band_centre_of_the_bonded_atoms_when_clean_eV": -1.71, "largest_move_of_a_slab_atom_Å": 0.15, "wavenumbers_cm-1": "83i 71 77 84 92 135 141 162 163 276 327 331 390 412 441 460 506 603 633 636 696 814 852 868 875 902 928 949 971 980 1090 1141 1174 1182 1202 1314 1323 1347 1390 1404 1436 2391 2902 2945 2956 2985 3003 3016 3022 3033 3072", "structure_Å": "Rh1 0.00 0.00 0.86; C2 -0.96 1.50 2.06; H3 -1.48 2.25 1.46; H4 -0.20 1.90 2.74; C5 -1.65 0.30 2.38; H6 -1.31 -0.29 3.24; C7 -2.97 -0.07 1.85; H8 -3.67 0.85 1.84; H9 -3.47 -0.87 2.41; C10 2.00 -3.87 2.02; H11 1.87 -4.80 2.58; H12 3.00 -3.43 2.13; C13 0.89 -2.93 2.09; H14 -0.01 -3.27 2.62; C15 1.12 -1.51 1.98; H16 2.15 -1.24 1.72; H17 0.70 -0.91 2.82; Rh(s) 1.24 -0.93 -1.35; Rh(s) -0.86 0.77 -1.44; Rh(s) 1.57 1.60 -0.66; Rh(s) -2.31 -0.97 0.07; Rh(s) -0.13 -2.66 0.13; Rh(s) -4.36 0.75 0.03; Rh(s) 1.87 -4.44 0.03"}}, "run_times": ["a search for a fragment's poses with the learned potential PET-MAD (89 atoms): 781 s on 16 vCPUs (AMD EPYC).", "a search for a step's saddles with the learned potential PET-MAD (89 atoms): 1,789 s on 16 vCPUs (AMD EPYC).", "rev-vdW-DF2 search for a saddle and its ends in our DFT code, with the learned potential PET-MAD choosing the steps, 2 runs (89 atoms): 1,200 to 2,763 s each on 16 vCPUs (AMD EPYC, Intel Xeon).", "rev-vdW-DF2 relaxation of a slab in our DFT code (72 atoms): 34 s on 16 vCPUs (AMD EPYC).", "rev-vdW-DF2 single point on a slab in our DFT code, with a search for lower electronic states, 3 runs (72 to 89 atoms): 25 to 439 s each on 16 vCPUs (AMD EPYC).", "r²SCAN+rVV10 single point on a slab in our DFT code, with a search for lower electronic states, 2 runs (72 to 89 atoms): 122 to 353 s each on 16 vCPUs (AMD EPYC, Intel Xeon).", "optB88-vdW single point on a slab in our DFT code, with a search for lower electronic states, 2 runs (72 to 89 atoms): 38 to 55 s each on 16 vCPUs (AMD EPYC).", "RPBE single point on a slab in our DFT code, with a search for lower electronic states, 2 runs (72 to 89 atoms): 29 to 41 s each on 16 vCPUs (AMD EPYC).", "searches for saddles and their ends with a learned potential, and not DFT (89 atoms): 54 s on one shared H100.", "rev-vdW-DF2 force constants of an adsorbate by finite differences in our DFT code, 3 runs (89 atoms): 737 to 1,568 s each on 16 vCPUs (AMD EPYC, Intel Xeon)."]}